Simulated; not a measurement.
{"material": "amorphous Lu₀.₈Si₀.₂O₁.₆ on GaN", "family": "amorphous insulators on GaN and silicon carbide", "design": {"channel": "GaN", "host": "Lu", "guest": "Si", "share": 0.2, "nitrogen": 0}, "what": "one cell of amorphous Lu₀.₈Si₀.₂O₁.₆", "formula": "Lu32O64Si8", "method": "Quenched from the melt with the learned potential PET-MAD, which also gave the vibrations, and relaxed with its cell in r²SCAN (our DFT code). The gap with vibrations is from one snapshot, so its difference from the gap at rest is noisy. A gap is at Γ. It passes over one filled level for every 20 anions, and up to as many empty ones that are spread over fewer than ten atoms. The optical permittivity is from r²SCAN in VASP.", "check_against_measurements": {"summary": "Barriers for holes were compared with 18 photoemission values from three groups, mostly of simple oxides on GaN. A change of insulator within one group's values was 0.63 eV off, against 1.03 eV for predicting no change, but among the metal oxides alone it was hardly better than predicting no change. Barriers for electrons failed the same check (1.6 eV off, no better than no change), and oxynitrides, the interface's own dipole and the other properties are unchecked.", "properties": {"barrier for holes": {"bar": "missed, with an error in a change of 0.63 eV, where 0.5 was allowed and predicting no change gives 1.03", "least_change_taken_as_resolved": "0.65 eV"}}, "failed": {"barrier for electrons": "an error in a change of 1.63 eV, against a bar of 0.50 and 1.60 for predicting no change"}}, "known_limit": "Against 12 measured cases on GaN and SiC, ten of this method's conduction edges were within about 0.8 eV, as often high as low. MgO's was about 3 eV too low, and that of an oxide of Al and Ti 1.5 eV too high. So a change in the barrier for electrons between insulators was no better than predicting none.", "caveats": ["By our own rule, a cell is partly crystallised if its cations' strongest Bragg peak is over half a perfect crystal's. Glassy ones have 0.15 to 0.4 of it, and some lie between.", "The hybrid's gaps of these glasses can miss those of real films by about 2 eV either way. Silica's is 9.9 eV against a measured 8.9 (Afanas'ev and Stesmans, 2000), and MgO's barriers on GaN are 2.3 eV for holes and 0.1 for electrons, against a measured 1.2 and 2.8 (Supardan and colleagues, 2019)."], "quench_ps": 13.8, "partly_crystallised": false, "density_g_cm3": 7.935, "optical_permittivity_zz": 3.324, "gap_ev": {"r2scan": 3.961, "hse06": 5.133, "dielectric_dependent_pbe0": 6.349, "dielectric_dependent_pbe0_with_vibrations": 5.997}, "cations": {"Lu": {"anions_around": 6.594, "median_bond_angstrom": 2.252}, "Si": {"anions_around": 4.125, "median_bond_angstrom": 1.638}}, "largest_force_left_ev_angstrom": 0.027, "structure_from_learned_potential": {"lattice_angstrom": [[11.285, 0.0, 0.0], [0.0, 11.285, 0.0], [0.0, 0.0, 11.285]], "sites_fractional": [["O", 0.3309, 0.0537, 0.143], ["O", 0.7112, 0.9665, 0.6184], ["Lu", 0.8112, 0.426, 0.0624], ["O", 0.9176, 0.5171, 0.9205], ["Lu", 0.5452, 0.7215, 0.0017], ["Si", 0.2391, 0.1343, 0.2215], ["O", 0.3738, 0.7722, 0.971], ["O", 0.6982, 0.3894, 0.899], ["Si", 0.4331, 0.8293, 0.7035], ["O", 0.6409, 0.406, 0.1444], ["O", 0.0135, 0.7834, 0.9482], ["Si", 0.7003, 0.919, 0.7516], ["Lu", 0.7225, 0.4873, 0.4983], ["O", 0.9004, 0.4675, 0.4348], ["O", 0.0194, 0.1292, 0.6158], ["Lu", 0.6901, 0.2485, 0.2681], ["Lu", 0.1982, 0.7257, 0.9088], ["O", 0.8514, 0.336, 0.2233], ["Lu", 0.7352, 0.7552, 0.2104], ["O", 0.7718, 0.7953, 0.7733], ["Lu", 0.6895, 0.9968, 0.0543], ["Si", 0.5685, 0.4631, 0.8862], ["Lu", 0.4977, 0.0269, 0.2628], ["Lu", 0.0876, 0.0745, 0.4476], ["O", 0.7238, 0.0133, 0.8553], ["Lu", 0.3831, 0.9796, 0.9277], ["O", 0.0441, 0.2686, 0.4085], ["O", 0.0112, 0.4121, 0.6565], ["Si", 0.9568, 0.8689, 0.2863], ["O", 0.4884, 0.3313, 0.9023], ["O", 0.3277, 0.9075, 0.7582], ["Si", 0.5368, 0.5023, 0.1478], ["O", 0.4226, 0.4525, 0.2151], ["Lu", 0.1367, 0.141, 0.7675], ["O", 0.7932, 0.1635, 0.0211], ["O", 0.7485, 0.3404, 0.6198], ["Lu", 0.6344, 0.6646, 0.7076], ["Lu", 0.7341, 0.9868, 0.4318], ["O", 0.5758, 0.638, 0.186], ["O", 0.4635, 0.8623, 0.5679], ["O", 0.259, 0.4131, 0.3754], ["Lu", 0.0383, 0.9395, 0.0488], ["Lu", 0.8394, 0.4336, 0.7642], ["O", 0.2739, 0.1458, 0.639], ["Lu", 0.9066, 0.2608, 0.5438], ["O", 0.881, 0.9042, 0.1663], ["O", 0.6109, 0.3583, 0.4001], ["Lu", 0.0263, 0.2783, 0.2151], ["O", 0.9337, 0.9667, 0.39], ["O", 0.9778, 0.2977, 0.0183], ["O", 0.8291, 0.603, 0.1312], ["O", 0.8918, 0.7456, 0.3279], ["Lu", 0.8452, 0.702, 0.93], ["Lu", 0.4138, 0.3138, 0.3654], ["O", 0.5088, 0.8949, 0.1095], ["O", 0.866, 0.2413, 0.8157], ["O", 0.3726, 0.8993, 0.3422], ["O", 0.7161, 0.8072, 0.0285], ["O", 0.4445, 0.337, 0.5603], ["Lu", 0.407, 0.2344, 0.0463], ["O", 0.0639, 0.4583, 0.1743], ["O", 0.7828, 0.5722, 0.657], ["O", 0.1882, 0.93, 0.4994], ["Lu", 0.0907, 0.4597, 0.9783], ["Lu", 0.3572, 0.0167, 0.5178], ["O", 0.5274, 0.092, 0.4428], ["O", 0.1555, 0.3328, 0.8232], ["O", 0.5583, 0.8636, 0.7825], ["O", 0.0088, 0.0852, 0.9248], ["O", 0.4267, 0.6887, 0.7261], ["Lu", 0.3202, 0.8461, 0.1512], ["O", 0.6576, 0.6057, 0.8884], ["Lu", 0.4803, 0.7428, 0.4027], ["Lu", 0.9456, 0.5656, 0.283], ["O", 0.6851, 0.0554, 0.2375], ["Lu", 0.6086, 0.2266, 0.5515], ["O", 0.5303, 0.4859, 0.7484], ["Lu", 0.1096, 0.4439, 0.4731], ["O", 0.2116, 0.9097, 0.0005], ["O", 0.4979, 0.5249, 0.0062], ["O", 0.1005, 0.0924, 0.2213], ["Lu", 0.2067, 0.7685, 0.402], ["O", 0.7722, 0.174, 0.4435], ["O", 0.574, 0.6112, 0.5209], ["Lu", 0.6535, 0.1978, 0.8634], ["O", 0.0943, 0.8488, 0.2435], ["O", 0.2389, 0.2643, 0.1572], ["O", 0.3252, 0.6962, 0.2595], ["O", 0.6377, 0.8412, 0.35], ["Si", 0.1337, 0.4425, 0.7302], ["O", 0.1103, 0.6038, 0.3664], ["O", 0.5379, 0.1015, 0.9872], ["Lu", 0.4065, 0.5348, 0.5992], ["O", 0.1347, 0.5616, 0.8094], ["O", 0.3286, 0.666, 0.4953], ["Lu", 0.2438, 0.5321, 0.2256], ["O", 0.5421, 0.1677, 0.7178], ["O", 0.284, 0.1393, 0.3603], ["O", 0.2344, 0.4455, 0.6298], ["Si", 0.912, 0.1917, 0.942], ["O", 0.4959, 0.2148, 0.218], ["O", 0.203, 0.5967, 0.0417], ["Lu", 0.3868, 0.2661, 0.7336], ["O", 0.3076, 0.1492, 0.8893]]}, "structure_after_r2scan": {"lattice_angstrom": [[11.255, -0.224, -0.194], [-0.224, 11.403, 0.059], [-0.194, 0.059, 11.173]], "sites_fractional": [["O", 0.3233, 0.051, 0.1487], ["O", 0.7145, 0.9723, 0.6226], ["Lu", 0.8061, 0.4266, 0.06], ["O", 0.9185, 0.5209, 0.9233], ["Lu", 0.5384, 0.7215, 0.9832], ["Si", 0.2341, 0.1314, 0.2227], ["O", 0.3658, 0.7768, 0.9593], ["O", 0.695, 0.3896, 0.8918], ["Si", 0.4441, 0.8215, 0.701], ["O", 0.634, 0.407, 0.1357], ["O", 0.0054, 0.7891, 0.951], ["Si", 0.7038, 0.9209, 0.756], ["Lu", 0.7235, 0.4849, 0.4933], ["O", 0.9033, 0.4647, 0.4378], ["O", 0.0084, 0.1382, 0.6255], ["Lu", 0.6889, 0.2486, 0.2649], ["Lu", 0.1829, 0.7294, 0.91], ["O", 0.8517, 0.3429, 0.2252], ["Lu", 0.7357, 0.7489, 0.2101], ["O", 0.7731, 0.7982, 0.7729], ["Lu", 0.6851, 0.9931, 0.0588], ["Si", 0.566, 0.4607, 0.8751], ["Lu", 0.4948, 0.0277, 0.2644], ["Lu", 0.1054, 0.0841, 0.4777], ["O", 0.7257, 0.0156, 0.861], ["Lu", 0.382, 0.9789, 0.9135], ["O", 0.0567, 0.2742, 0.4133], ["O", 0.0168, 0.4172, 0.658], ["Si", 0.9586, 0.8708, 0.2926], ["O", 0.4842, 0.3274, 0.8946], ["O", 0.3424, 0.9104, 0.7347], ["Si", 0.5311, 0.501, 0.1339], ["O", 0.4161, 0.4486, 0.1999], ["Lu", 0.1254, 0.1473, 0.7816], ["O", 0.7874, 0.1671, 0.0284], ["O", 0.7514, 0.3394, 0.6158], ["Lu", 0.6395, 0.6627, 0.6973], ["Lu", 0.7427, 0.9868, 0.4324], ["O", 0.5733, 0.6348, 0.1723], ["O", 0.4847, 0.8561, 0.5678], ["O", 0.2884, 0.4411, 0.4013], ["Lu", 0.0392, 0.9442, 0.0554], ["Lu", 0.8433, 0.4332, 0.7626], ["O", 0.2528, 0.1399, 0.6324], ["Lu", 0.9069, 0.2677, 0.5367], ["O", 0.8783, 0.9059, 0.1712], ["O", 0.6091, 0.3541, 0.396], ["Lu", 0.0229, 0.2753, 0.2186], ["O", 0.9409, 0.9664, 0.398], ["O", 0.9745, 0.3017, 0.0229], ["O", 0.829, 0.6023, 0.1299], ["O", 0.898, 0.742, 0.33], ["Lu", 0.8397, 0.7006, 0.9345], ["Lu", 0.4104, 0.3117, 0.3569], ["O", 0.5056, 0.8957, 0.1073], ["O", 0.858, 0.2439, 0.8202], ["O", 0.3708, 0.9002, 0.349], ["O", 0.7116, 0.8054, 0.0276], ["O", 0.4438, 0.3216, 0.5514], ["Lu", 0.4037, 0.2305, 0.0429], ["O", 0.0718, 0.454, 0.1845], ["O", 0.7848, 0.5702, 0.6548], ["O", 0.1908, 0.9267, 0.5062], ["Lu", 0.0884, 0.4638, 0.9867], ["Lu", 0.3658, 0.0067, 0.5324], ["O", 0.528, 0.0833, 0.445], ["O", 0.1476, 0.3344, 0.8389], ["O", 0.5628, 0.8624, 0.7923], ["O", 0.0004, 0.0908, 0.9327], ["O", 0.4378, 0.6827, 0.7257], ["Lu", 0.3213, 0.8451, 0.1442], ["O", 0.6559, 0.6024, 0.8814], ["Lu", 0.4838, 0.7466, 0.4021], ["Lu", 0.9491, 0.5624, 0.2843], ["O", 0.6831, 0.0569, 0.2405], ["Lu", 0.6076, 0.2208, 0.5496], ["O", 0.5281, 0.4786, 0.7341], ["Lu", 0.1213, 0.4462, 0.4785], ["O", 0.208, 0.914, 0.9911], ["O", 0.4905, 0.5225, 0.9897], ["O", 0.093, 0.0935, 0.2086], ["Lu", 0.2103, 0.7753, 0.403], ["O", 0.7714, 0.1755, 0.439], ["O", 0.5751, 0.6055, 0.5089], ["Lu", 0.648, 0.1957, 0.8629], ["O", 0.094, 0.8532, 0.2455], ["O", 0.2448, 0.2641, 0.1645], ["O", 0.3352, 0.7009, 0.2607], ["O", 0.6472, 0.8368, 0.3497], ["Si", 0.1389, 0.4407, 0.7402], ["O", 0.1163, 0.6037, 0.3689], ["O", 0.5326, 0.1005, 0.9853], ["Lu", 0.4062, 0.5261, 0.5795], ["O", 0.1416, 0.5612, 0.8139], ["O", 0.3299, 0.6745, 0.5018], ["Lu", 0.2499, 0.5391, 0.2327], ["O", 0.5325, 0.1589, 0.7139], ["O", 0.2789, 0.1395, 0.3646], ["O", 0.2448, 0.4326, 0.6473], ["Si", 0.9051, 0.1941, 0.9482], ["O", 0.4959, 0.2126, 0.2155], ["O", 0.1913, 0.613, 0.0537], ["Lu", 0.3823, 0.2632, 0.7226], ["O", 0.3014, 0.145, 0.883]]}, "run_times": ["r²SCAN and HSE06 on the channel's crystal in our DFT code (4 atoms): 11 s on 16 vCPUs (Intel Xeon).", "melt, quench and vibrations of the glass with PET-MAD, 6 runs (104 atoms): 1,004 to 2,505 s each on 4 vCPUs (AMD EPYC, Intel Xeon).", "r²SCAN relaxation of the glass in our DFT code, 6 runs (104 atoms): 158 to 762 s each on 16 vCPUs (AMD EPYC, Intel Xeon).", "levels of the glass in our DFT code, once with HSE06 and twice with dielectric-dependent PBE0, 6 runs (104 atoms): 435 to 1,070 s each on 16 vCPUs (AMD EPYC, Intel Xeon).", "melt and quench of the insulator on the channel with PET-MAD, 10 runs (281 atoms): 891 to 1,695 s each on 16 vCPUs (AMD EPYC, Intel Xeon).", "r²SCAN relaxation of the stack in our DFT code, 10 runs (371 atoms): 471 to 1,704 s each on 16 vCPUs (Intel Xeon)."]}